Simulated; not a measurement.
{"formula": "CsNb4Br11", "space_group": "Pmma", "property": "point defect", "of": {"defect": "F on Br's site", "site": ["Br", "2f", 0.25, 0.5, 0.584]}, "method": {"name": "r²SCAN+rVV10 supercell at one k-point, searched from several starting structures in PBEsol, corrected for its size, and set against HSE06's band edges", "program": "VASP 6.6.1, with our DFT code for the band edges and the permittivity, and pydefect 0.10.1 for the correction"}, "notes": ["Br₂ and F₂ are taken as no richer than at 1000 K and 1 bar, and all else is at 0 K.", "An electron that might trap itself beside it wasn't sought. Only the nearest neighbours are listed, so longer bonds may be left out."], "caution": "The crystal's structure or ground state is in some doubt; see the notes after the results.", "structure": {"cell": {"a": 16.961, "b": 7.289, "c": 7.014}, "sites": [["Cs", "2e", 0.25, 0, 0.4954], ["Nb", "4g", 0, 0.2934, 0], ["Nb", "4j", 0.1388, 0.5, 0.8787], ["Br", "2f", 0.25, 0.5, 0.584], ["Br", "4i", 0.0849, 0, 0.1379], ["Br", "4j", 0.0873, 0.5, 0.2224], ["Br", "4k", 0.25, 0.2623, 0.0137], ["Br", "8l", 0.0778, 0.245, 0.6777]], "relaxed_in": "r²SCAN+rVV10", "starting_structure": "a measured one from the Crystallography Open Database"}, "values": {"host_band_gap_eV": 1.09, "stable_charges": [0], "transition_levels": [], "formation_energy_with_fermi_level_at_valence_band_top_eV": {"0": 0.67}, "formation_energy_with_fermi_level_in_mid_gap_eV": 0.67, "growth_for_these_energies": {"favours_the_defect": "most", "chemical_potentials_from_elements_at_0_K_eV": {"F": -4.26, "Br": -1.56}, "in_equilibrium_with": ["elemental Nb", "solid Cs₃Nb₂Br₉ (structure by analogy)", "solid Nb₂F₅ from the Materials Project"]}}, "ground_state": {"method": "r²SCAN+rVV10", "program": "our DFT code", "energy_above_hull_meV_per_atom": 0, "magnetic_order": "none"}, "notes_on_the_results": {"notes": ["Charges from +2 to −2 were calculated, in a supercell of 64 atoms whose images lie 10.1 Å apart. There, at one mean-value k-point, away from Γ, VASP relaxed 17 defect structures with PBEsol, and then, with r²SCAN+rVV10, the best at each charge that the defect held. A relaxation stops, often at its first step in the second functional, once it is predicted to gain under 4 meV more in the first or 8 meV in the second, and that gain is counted. One that runs out of steps may have up to 50 meV left. The size correction (after Kumagai and Oba) uses a static permittivity of 6.5 to 9.9 by axis, from our DFT code's perturbation theory with r²SCAN. That functional gives this crystal a direct gap of only 0.51 eV, so the permittivity is a rough one, from a coarse k-mesh that avoids the points of high symmetry. Of three sites it is on the one that is lowest at a charge of 0, by 0.13 and 0.32 eV in PBEsol. Its other charges were started only there, and on another site its levels may differ. Of the five sites that Br has, only three were calculated.", "Aligned by the mean electrostatic potential, HSE06's valence-band top lies 0.35 eV below r²SCAN+rVV10's, and its conduction-band bottom 0.29 eV above r²SCAN+rVV10's, whose gap is 0.46 eV with the supercell's settings. Unless it is said below, a deep level stays put while those edges move, so its depth changes by that edge's shift.", "The defect is neutral at every Fermi level, with no level in the gap.", "At a charge of 0, it has 2 Nb at 2.26 Å, where Br had 2 Nb at 2.80 Å, and lies 0.8 Å off the site.", "The remaining notes are on the crystal's structure and ground state.", "In r²SCAN+rVV10, a gap as narrow as this crystal's is often half the real one, or less."], "on_the_method": {"known_error": "This sort of defect wasn't checked systematically, but donors' levels deeper than 0.1 eV were 0.4 eV from measured ones on average, and anion vacancies' 0.6 eV; formation energies were 0.5 eV off for Schottky and Frenkel pairs, nearly all in halides, and a like calculation of neutral oxygen vacancies was 0.8 eV off."}}, "run_times": {"this_property": ["Our DFT code, r²SCAN single point (32 atoms, 12 k-points): 16 s on 4 vCPUs (AMD EPYC).", "Our DFT code, r²SCAN single point (32 atoms, 60 k-points): 17 s on 16 vCPUs (AMD EPYC).", "Our DFT code, r²SCAN single point with band energies, 3 runs (32 atoms): from 9 s (24 k-points, bands at 4 k-points) to 27 s (36 k-points, bands at 39 k-points) on 16 vCPUs (AMD EPYC), summing to 58 s.", "Our DFT code, HSE06 single point with band energies (32 atoms, 12 k-points, bands at 2 k-points): 3.6 min on 32 vCPUs (AMD EPYC).", "Our DFT code, r²SCAN DFPT permittivity and Born charges with their ground state (32 atoms, 12 k-points): 12 min on 16 vCPUs (Intel Xeon).", "Our DFT code, r²SCAN DFPT Γ-point phonons with their ground state (32 atoms, 12 k-points): 86 min on 16 vCPUs (AMD EPYC).", "pydefect, finite-size charge corrections, 12 runs: 2 to 3 s each on 4 vCPUs, summing to 28 s.", "Its runs, timed or not, include those on the perfect crystal, and any on an element, but not those behind its hull of competing phases."]}}